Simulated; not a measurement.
{"formula": "MnSnO3", "space_group": "R-3", "property": "Bader charges", "method": {"name": "r²SCAN+U (U = 1.7 eV on Mn), with Bader's analysis of the density", "program": "our DFT code", "known_error": "In our tests on over 100 crystals, our DFT code's and VASP's mean charges of an element differed by 0.01 e in the median, and by about 0.3 e at most, in perchlorates, where our DFT code's match a calculation with all the electrons."}, "notes": ["A Bader charge is not an oxidation state: in a salt it's usually smaller, and in an alloy it also counts how the atoms share the space.", "Our own script averages the atoms' charges, and gives any maximum of the density on a bond between two like atoms of a non-metal or metalloid to those atoms.", "The values leave out spin–orbit coupling.", "The remaining notes are on the crystal's structure and ground state.", "In our tests on oxides of divalent Mn or Ni, the gap in r²SCAN with a U was mostly too narrow, by up to 1.8 eV.", "r²SCAN+U can choose the wrong magnetic order, or give one to a crystal that really has none."], "structure": {"cell": {"a": 5.377, "c": 14.504}, "sites": [["Mn", "6c", 0, 0, 0.137], ["Sn", "6c", 0, 0, 0.3486], ["O", "18f", 0.0174, 0.3088, 0.254]], "relaxed_in": "r²SCAN+U (U = 1.7 eV on Mn)", "starting_structure": "a measured one from the Crystallography Open Database"}, "values": {"mean_charges_e": {"Mn": 1.55, "Sn": 2.52, "O": -1.36}, "mean_basin_volumes_Å3": {"Mn": 10.4, "Sn": 10.2, "O": 13.3}}, "ground_state": {"method": "r²SCAN+U", "program": "our DFT code", "energy_above_hull_meV_per_atom": 1, "magnetic_order": "antiferromagnetic"}, "run_times": {"this_property": ["Our DFT code, r²SCAN+U single point with Bader charges (10 atoms, 7×7×7 k-mesh, spin-polarised): 77 s on 4 vCPUs (AMD EPYC)."]}}